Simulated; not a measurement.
{"formula": "SrCaSe2", "space_group": "P4/nmm", "property": "point defect", "of": {"defect": "F on Se's site", "site": ["Se", "2c", 0.25, 0.25, 0.3809]}, "method": {"name": "r²SCAN+rVV10 supercell at one k-point, searched from several starting structures in PBEsol, corrected for its size, and set against HSE06's band edges", "program": "VASP 6.6.1, with our DFT code for the band edges and the permittivity, and pydefect 0.10.1 for the correction"}, "notes": ["Charges from +1 to −1 were calculated, in a supercell of 48 atoms whose images lie 9.6 Å apart. There, at one mean-value k-point, away from Γ, VASP relaxed 14 defect structures with PBEsol, and then, with r²SCAN+rVV10, the best at each charge that the defect held. A relaxation stops, often at its first step in the second functional, once it is predicted to gain under 4 meV more in the first or 8 meV in the second, and that gain is counted. One that runs out of steps may have up to 50 meV left. The size correction (after Kumagai and Oba) uses a static permittivity of 10.7 to 11.3 by axis. Of two sites it is on the one that is lowest at a charge of +1, by 0.15 eV in PBEsol. Its other charges were started only there, and on another site its levels may differ.", "The remaining notes are on the crystal's structure and ground state.", "The gap in r²SCAN+rVV10 is typically 20 to 30% too narrow, by our tests."], "caution": "Some of these results are doubtful; see the notes after them.", "structure": {"origin_choice": 2, "cell": {"a": 4.31, "c": 12.135}, "sites": [["Sr", "2c", 0.25, 0.25, 0.1284], ["Ca", "2c", 0.25, 0.25, 0.6216], ["Se", "2c", 0.25, 0.25, 0.3809], ["Se", "2c", 0.25, 0.25, 0.8688]], "relaxed_in": "r²SCAN+rVV10", "starting_structure": "a calculated one from the Open Quantum Materials Database"}, "values": {"host_band_gap_eV": 2.99, "stable_charges": [1, 0], "further_charges_may_be_stable": true, "transition_levels": [{"charges": "+1/0", "above_valence_band_eV": null, "below_conduction_band_eV": null}], "formation_energy_with_fermi_level_at_valence_band_top_eV": {"+1": -1.48, "0": null, "-1": 4.73}, "formation_energy_with_fermi_level_in_mid_gap_eV": 0.02, "growth_for_these_energies": {"favours_the_defect": "most", "chemical_potentials_from_elements_at_0_K_eV": {"F": -6.43, "Se": -4.67}, "in_equilibrium_with": ["the phases into which the crystal would decompose, in its place", "elemental Ca", "solid CaSe from the Materials Project", "solid CaF₂ from the Materials Project"]}}, "ground_state": {"method": "r²SCAN+rVV10", "program": "our DFT code", "energy_above_hull_meV_per_atom": 20, "magnetic_order": "none"}, "notes_on_the_results": {"notes": ["Aligned by the mean electrostatic potential, HSE06's valence-band top lies 0.30 eV below r²SCAN+rVV10's, and its conduction-band bottom 0.19 eV above r²SCAN+rVV10's, whose gap is 2.50 eV with the supercell's settings. Unless it is said below, a deep level stays put while those edges move, so its depth changes by that edge's shift.", "The level (+1/0) isn't settled: at a charge of 0, the search for a trapped electron found only one that has at most a quarter of its orbital on any one atom, and whose depth this method can't give. Such a carrier can still be a small polaron that one atom shares with its neighbours. By r²SCAN or r²SCAN+rVV10, with the self-interaction taken out, most that we examined had over two thirds of their orbital on seven atoms. It isn't known whether the defect can turn negative.", "At a charge of +1, it has 3 Ca at 2.39 to 2.46 Å, where Se had 5 Ca at 2.92 to 3.05 Å and 1 Sr at 3.06 Å (of which 1 Sr is now 3.71 Å away and 2 Ca are now 4.03 Å away), and lies 0.9 Å off the site.", "At a charge of −1 it or the atoms near it can rearrange, but the best such structure that was found misses being stable by 0.27 eV where it comes nearest: it has 2 Ca at 2.25 Å and 1 Sr at 2.43 Å, where Se had 5 Ca at 2.92 to 3.05 Å and 1 Sr at 3.06 Å (of which 3 Ca are now 3.92 to 4.34 Å away), and lies 1.6 Å off the site.", "These energies put the crystal 20 meV per atom above its competing phases of other formulas, which is within the functional's error, so it is taken as level with them, which narrows the chemical potentials' range or fixes them.", "These further numbers aren't settled. A state at a charge of 0 isn't counted, since a carrier might trap itself more deeply. If it is counted, then by r²SCAN+rVV10's own states, at +1, 0 and −1, (+1/0) lies 0.27 eV below the conduction-band bottom. At a charge of 0 the search for a trapped electron found one that is bound by 0.32 eV, but only 18% of it lies on its leading atom. The distortion that traps the electron costs 1.04 eV, so that its light would peak at 1.64 eV.", "These numbers aren't settled, and are only for information. With the Fermi level at the valence-band top, the formation energy came out at 1.47 eV or less at a charge of 0. A bound isn't a run's energy, but that of the next charge with a weakly bound carrier added.", "F₂ is taken as no richer than at 1000 K and 1 bar, and all else is at 0 K. With the Fermi level less than 1.48 eV above the valence-band top its energy is below zero, so it would form until it had pushed the Fermi level back.", "Only the nearest neighbours are listed, so longer bonds may be left out. HSE06 often makes so wide a gap too narrow, by a few tenths of an eV or, in the widest, by over 2 eV, so levels may lie further from one edge or both than is given, and one just inside the true gap may be missed. The edges' error also passes into the formation energies of charged states, and of those with a shallow or localised carrier.", "The remaining notes are on the crystal's structure and ground state.", "Another structure of this formula, one from Alexandria in space group R-3m, lies 10 meV per atom below the crystal."], "on_the_method": {"known_error": "Twenty donors' levels were 0.15 eV from measured ones on average, but the seven deeper than 0.1 eV were 0.4 off and the worst 1.4; formation energies were 0.5 eV off for Schottky and Frenkel pairs, nearly all in halides, and a like calculation of neutral oxygen vacancies was 0.8 eV off."}}, "run_times": {"this_property": ["Our DFT code, r²SCAN single point, 2 runs (8 atoms): 6 s (50 k-points) and 8 s (243 k-points) on 4 vCPUs (AMD EPYC).", "Our DFT code, r²SCAN single point with band energies, 4 runs (8 atoms): from 6 s (50 k-points, bands at 5 k-points) to 13 s (50 k-points, bands at 40 k-points) on 4 vCPUs (AMD EPYC), summing to 35 s.", "Our DFT code, HSE06 single point with band energies (8 atoms, 50 k-points, bands at 2 k-points): 43 s on 16 vCPUs (AMD EPYC).", "Our DFT code, r²SCAN DFPT Γ-point phonons, permittivity and Born charges with their ground state (8 atoms, 100 k-points, further k-points of its own for the field's response): 31 s on 16 vCPUs (AMD EPYC).", "pydefect, finite-size charge corrections, 16 runs: 2 to 3 s each on 4 vCPUs, summing to 38 s.", "Its runs, timed or not, include those on the perfect crystal, and any on an element, but not those behind its hull of competing phases."]}}